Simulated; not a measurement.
{"formula": "NiTiO3", "space_group": "R-3", "property": "core-level binding energy in X-ray photoemission", "of": {"line": "O 1s"}, "method": {"name": "HSE06 without the valence electrons' spin–orbit coupling, with a core electron taken out of one atom in a supercell of 80 atoms, and the valence electrons relaxed (ΔSCF)", "program": "dft", "known_error": "In our tests without moments, this calculation in HSE06 missed 25 measured lines of B to Ti by 0.45 eV on average, mostly on the low side."}, "notes": ["The spins were started in the crystal's antiferromagnetic order, but without its U.", "Counted from the valence band's top, an energy tells as much of that top as of the atom's charge, and a spectrum that is counted from the Fermi level would lie higher.", "The energies are the calculation's own, with no measured line to set their scale. In the supercell, the DFT code's search for a lower state of the electrons was off. Satellites, vibrations and surfaces are left out.", "The remaining notes are on the crystal's structure and ground state.", "In our tests on oxides of divalent Mn or Ni, the gap in r²SCAN with a U was mostly too narrow, by up to 1.8 eV.", "r²SCAN+U can choose the wrong magnetic order, or give one to a crystal that really has none."], "structure": {"cell": {"a": 5.042, "c": 13.798}, "sites": [["Ni", "6c", 0, 0, 0.1496], ["Ti", "6c", 0, 0, 0.356], ["O", "18f", 0.0157, 0.7015, 0.2533]], "relaxed_in": "r²SCAN+U (U = 2.4 eV on Ni and 1.4 eV on Ti)", "starting_structure": "a measured one from the Crystallography Open Database"}, "values": {"binding_energy_from_the_valence_band_top_eV": 526.75, "counted_from": "the valence band's top"}, "ground_state": {"method": "r²SCAN+U", "program": "dft", "energy_above_hull_meV_per_atom": 0, "magnetic_order": "antiferromagnetic"}, "notes_on_the_results": {"notes": ["The same calculation in plain r²SCAN gives 528.56 eV. Part of that difference is the core's own, and alike in all of the element's crystals.", "The hole leaves the supercell charged. The DFT code adds 0.37 eV for its periodic images, with the electrons' permittivity of 5.4 to 6.3 that it gives in PBEsol+U."]}, "run_times": {"this_property": ["HSE06 single point (20 atoms, 36 k-points, spin-polarised): 23 s on 16 vCPUs (AMD EPYC).", "PBEsol+U DFPT permittivity and Born charges with their ground state (20 atoms, 49 k-points, 128-point k-mesh for the field's response in a reduced basis, spin-polarised): 3.4 min on 16 vCPUs (AMD EPYC).", "pydefect, image-charge correction: 1 s on 4 vCPUs (AMD EPYC).", "HSE06 ΔSCF core-level binding energy from a ground state and a core-hole run (80 atoms, 9 k-points, spin-polarised): 42 min on 32 vCPUs (AMD EPYC).", "r²SCAN+U single point (20 atoms, 36 k-points, spin-polarised): 10 s on 4 vCPUs (AMD EPYC).", "r²SCAN single point (20 atoms, 36 k-points, spin-polarised): 10 s on 4 vCPUs (AMD EPYC).", "r²SCAN ΔSCF core-level binding energy from a ground state and a core-hole run (80 atoms, 9 k-points, spin-polarised): 4.0 min on 16 vCPUs (AMD EPYC).", "Together these used 24 vCPU-hours."]}}